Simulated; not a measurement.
{"formula": "BaAlSi", "space_group": "P6_3/mmc", "property": "relaxed structure and formation energy", "method": {"name": "r²SCAN", "program": "dft", "known_error": "On alloys and other crystals with few anions or none in our tests, it missed measured formation enthalpies by 0.05 eV per atom and volumes by 1.5% on average. Its competing phases and elements may have used any of our builds. Put on one zero, their energies agreed within 0.13 meV per atom in nine of ten, but about one magnetic run in fifty ended in another state."}, "notes": ["A learned potential took the relaxation's first steps, and DFT finished it. No distortion of lower symmetry was looked for, except any that an order of spins or orbitals brings, so the crystal may be unstable against one.", "The hull is built from a list of measured and predicted phases of these elements, in the same method. Most of those were relaxed by a learned potential and then loosely by DFT, which in a few left the potential's cell as it was.", "The states at the Fermi level are averaged over about 0.1 eV.", "A label such as Ba1 counts that element's sites, in the structure's order.", "The formation energy is relative to bcc Ba, fcc Al and diamond Si."], "caution": "Some of these results are doubtful; see the notes after them.", "structure": {"cell": {"a": 4.304, "c": 20.839}, "sites": [["Ba", "2a", 0, 0, 0], ["Ba", "2b", 0, 0, 0.25], ["Al", "4f", "1/3", "2/3", 0.1255], ["Si", "4f", "1/3", "2/3", 0.6245]], "relaxed_in": "r²SCAN", "before_relaxation": {"source": "a calculated one from the Alexandria database", "space_group": "P6_3/mmc", "cell": {"a": 4.315, "c": 20.831}, "sites": [["Ba", "2a", 0, 0, 0], ["Ba", "2b", 0, 0, 0.25], ["Al", "4f", "1/3", "2/3", 0.1262], ["Si", "4f", "1/3", "2/3", 0.6234]]}}, "values": {"formation_energy_eV_per_atom": -0.471, "energy_above_hull_meV_per_atom": 0, "cohesive_energy_eV_per_atom": 3.9, "band_gap_eV": 0.0, "states_at_fermi_level_per_eV_per_atom": 0.46, "unenhanced_sommerfeld_coefficient_mJ_per_K2_per_mol_of_atoms": 1.09, "density_g_per_cm3": 3.82, "volume_Å3_per_atom": 27.86, "magnetic_order": "none", "dimensions_of_bonding": 3, "is_polar": false, "nearest_neighbours_Å": {"Al–Si": 2.48, "Ba–Al": 3.59, "Ba–Si": 3.59}, "neighbours": {"Ba1": "6 Si at 3.59 Å, 6 Al at 3.61 Å and 6 Ba at 4.30 Å", "Ba2": "6 Al at 3.59 Å, 6 Si at 3.61 Å and 6 Ba at 4.30 Å", "Al": "3 Si at 2.48 Å and 6 Ba (3 at 3.59 and 3 at 3.61 Å)", "Si": "3 Al at 2.48 Å and 6 Ba (3 at 3.59 and 3 at 3.61 Å)"}, "lowest_mixture_of_other_formulas": [{"formula": "Ba3Al4Si2", "space_group": "Cmcm", "share_of_atoms": 0.5, "formation_energy_eV_per_atom": -0.414, "structure_is_from": "our own calculations"}, {"formula": "Ba7Al4Si9", "space_group": "Fmm2", "share_of_atoms": 0.444, "formation_energy_eV_per_atom": -0.474, "structure_is_by_analogy": true}, {"formula": "BaAl2Si2", "space_group": "Pnma", "share_of_atoms": 0.056, "formation_energy_eV_per_atom": -0.369, "structure_is_from": "the Materials Project"}], "energy_above_that_mixture_meV_per_atom": -33}, "notes_on_the_results": {"notes": ["Another structure of this formula, one built by analogy with a form of CaAlSi, in space group P-6m2, is level with the crystal, and has nearly the same volume.", "No lower state came from starting with parallel or opposed spins. The first, coarse run had moments, which died in the relaxation."]}, "run_times": {"relaxation_and_ground_state": ["The learned potential PET-MAD, first guess at the structure, which DFT may not use (12 atoms): 11 s on 4 vCPUs (AMD EPYC).", "r²SCAN single point, 7 runs (12 atoms): from 10 s (128 k-points, light settings) to 22 s (128 k-points, spin-polarised, light settings) on 4 vCPUs (AMD EPYC), summing to 1.8 min.", "r²SCAN single point, 2 runs (24 atoms, 64 k-points, spin-polarised, light settings): 19 to 21 s each on 16 vCPUs (AMD EPYC).", "r²SCAN relaxation, 2 runs (12 atoms, 162 k-points, spin-polarised, 5 steps): 16 s each on 16 vCPUs (AMD EPYC).", "r²SCAN single point with band energies (12 atoms, 162 k-points, bands at 90 k-points): 8 s on 16 vCPUs (AMD EPYC).", "Together these used 29 vCPU-minutes."]}}